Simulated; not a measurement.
{"formula": "BaYMn2O5", "space_group": "P4/mmm", "property": "vacancy", "of": {"defect": "O vacancy", "site": ["O", "4i", 0, 0.5, 0.3153], "charge": 0}, "method": {"name": "r²SCAN+U (U = 1.7 eV on Mn) supercell, relaxed in a fixed cell", "program": "dft", "known_error": ""}, "notes": ["It is in an antiferromagnetic supercell of 72 atoms that repeats every 10.9 Å.", "The crystal is a metal, so the vacancy's electrons weren't started on chosen atoms, where a U might hold them.", "With a U, the energy of elemental O has a shift that is fitted to measured formation enthalpies.", "In the compound the chemical potential of O is at most its element's, and wherever it is lower, the vacancy costs less by as much.", "An element's sites are numbered in the order in which the structure lists them.", "The remaining notes are on the crystal's structure and ground state.", "A measured crystal that otherwise matches it is reported with a distortion to a lower symmetry, which the calculated one lacks.", "r²SCAN+U can choose the wrong magnetic order, or give one to a crystal that really has none."], "caution": "The crystal's structure or ground state is in some doubt; see the notes after the results.", "values": {"formation_energy_with_its_atom_put_in_its_element_eV": 4.2, "the_same_with_no_atom_moved_eV": 5.19, "element_as": "O₂'s fitted energy", "change_of_net_moment_muB": 0.5}, "structure": {"cell": {"a": 3.933, "c": 7.602}, "sites": [["Ba", "1a", 0, 0, 0], ["Y", "1b", 0, 0, 0.5], ["Mn", "2h", 0.5, 0.5, 0.2679], ["O", "1c", 0.5, 0.5, 0], ["O", "4i", 0, 0.5, 0.3153]], "relaxed_in": "r²SCAN+U (U = 1.7 eV on Mn)", "starting_structure": "a calculated one from the Materials Project"}, "ground_state": {"method": "r²SCAN+U", "program": "dft", "energy_above_hull_meV_per_atom": 0, "magnetic_order": "antiferromagnetic", "kind_of_order_is_decided_in_this_method": false}, "notes_on_the_results": {"notes": ["Of the sites that DFT relaxed, the cheapest is O2. The energy with no atom moved is rough, since it adds the gain by relaxing as found on the relaxation's coarser k-points.", "Relaxing moves the nearest atoms: 2 Mn by 0.04 Å outwards. The distances that shorten by 0.4 Å or more, to under 3.6 Å, are 2 Mn–O from 3.73 to 3.24 Å and 4 O–O from 3.95 to 3.40 Å. One further O atom moves by 0.7 Å.", "The final run's finer k-points raised the vacancy's energy by 0.23 eV, which is included. A learned potential (PET-OMat) gave DFT its first guesses. It finds the crystal itself ready to distort, which may be its own error, so it didn't look for other minima, and one may be lower. From the undistorted crystal, DFT reached the same energy. Also relaxed: O1, 0.83 eV higher (its largest move is Mn's 0.17 Å). That comparison is only on the relaxation's coarser k-points.", "The remaining notes are on the crystal's structure and ground state.", "The Mn ions lie on a symmetry axis and, by a rough count from the net moment, may have their d level partly filled, and no run started from a Jahn–Teller distortion that alternates from ion to ion. So r²SCAN+U could have missed a gap that needs such a distortion, or an order of the orbitals or charges.", "The crystal comes out as a metal with its U, which suits insulators: a U favours moments, and an order of charges or orbitals that would open a gap can be missed."]}, "run_times": {"this_property": ["The learned potential PET-OMat, relaxations of a supercell with a vacancy (71 atoms, 2 defect positions): 38 s on 16 vCPUs (AMD EPYC).", "r²SCAN+U relaxation in a fixed cell, 4 runs (16 k-points, spin-polarised): from 62 s (72 atoms, 5 steps) to 2.2 min (71 atoms, 11 steps) on 16 vCPUs (AMD EPYC), summing to 6.1 min.", "r²SCAN+U single point, 4 runs (spin-polarised): from 13 s (9 atoms, 1,152 k-points) to 5.4 min (71 atoms, 144 k-points) on 16 vCPUs (AMD EPYC), summing to 7.2 min.", "r²SCAN+U single point (9 atoms, 128 k-points, spin-polarised): 14 s on 4 vCPUs (AMD EPYC).", "Together these used 3.7 vCPU-hours.", "Its runs, timed or not, include those on the perfect crystal, but not any shared ones behind its element's energy."]}}